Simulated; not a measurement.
{"formula": "Sc2SiSe", "space_group": "R-3m", "property": "electric field gradients and quadrupole couplings", "method": {"name": "r²SCAN", "program": "dft", "known_error": "In our tests on 74 crystals, 83 quadrupole couplings of various elements lay typically 10% from the measured ones, and within 25% four times in five, though small ones can be far off."}, "notes": ["The gradients are for atoms at rest. Vzz is the tensor's principal value of largest size. A coupling is the size of eQVzz/h, for the isotope's tabulated quadrupole moment Q (Stone, IAEA, INDC(NDS)-0833, 2021)."], "caution": "Some of these results are doubtful; see the notes after them.", "values": {"sites": {"Sc": {"Vzz_1e21_V_per_m2": 0.16, "asymmetry": 0.0, "Vzz_axis": "along c", "isotope": "45Sc", "quadrupole_coupling_size_MHz": 0.855, "highest_NQR_line_MHz": 0.183}, "Si": {"Vzz_1e21_V_per_m2": -0.87, "asymmetry": 0.0}, "Se": {"Vzz_1e21_V_per_m2": -0.37, "asymmetry": 0.0}}}, "structure": {"cell": {"a": 3.848, "c": 19.329}, "sites": [["Sc", "6c", 0, 0, 0.2547], ["Si", "3a", 0, 0, 0], ["Se", "3b", 0, 0, 0.5]], "relaxed_in": "r²SCAN", "starting_structure": "a calculated one from the Alexandria database"}, "ground_state": {"method": "r²SCAN", "program": "dft", "energy_above_hull_meV_per_atom": 57, "magnetic_order": "none"}, "notes_on_the_results": {"notes": ["At Si and Se, a coarser mesh of k-points may change the gradient by up to a quarter, or by 0.04 × 10²¹ V/m² where it is small.", "The remaining notes are on the crystal's structure and ground state.", "Another structure of this formula, one from Alexandria in space group Cmcm, lies 53 meV per atom below the crystal."]}, "run_times": {"this_property": ["r²SCAN single point with electric field gradients, 2 runs (4 atoms): 8 s (5,324 k-points) and 11 s (13,500 k-points) on 16 vCPUs (AMD EPYC)."]}}